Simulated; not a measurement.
{"formula": "Mg4Pd3Ga", "space_group": "P4/mmm", "property": "optical response and colour of a metal", "method": {"name": "r²SCAN", "program": "dft", "known_error": "In our tests on 21 metals, its reflectance near 633 nm missed the measured one by 4 percentage points in the median, but by 19 to 28 in copper, TiN and AuAl₂, and in an earlier test by 38 in VN."}, "notes": ["The spectrum is that of independent particles, without local fields or spin–orbit coupling. The free electrons' damping isn't calculated, but taken as 0.1 eV. The transitions between bands are smeared by 0.1 eV, and their lifetimes, which would smooth peaks and dips, are left out.", "A reflectance is a flat surface's at normal incidence, and the colour is that of its mirror reflection in daylight. They and ε are means over polarisations. The film is free-standing and has that mean ε, and the sunlight is AM1.5G. The sphere is far smaller than the wavelength, and a value for a range is a mean over photon energy.", "The lowest plasmon is taken as the first energy at which ε₁ rises through zero with an ε₂ under 2, or under 5 if that zero is sharp. The strongest peak of energy loss can lie far higher. Over 8 eV ε₁ often grazes zero, so the plasmon can be many eV wide, and another zero could have counted. Its energy hasn't been tested against measurement."], "values": {"unscreened_plasma_energy_of_free_electrons_eV": 6.67, "least_unscreened_plasma_energy_over_polarisations_eV": 6.24, "polarisation_of_plasmon_and_onset": "none, as they are those of the mean ε", "lowest_plasmon_eV": 8.45, "interband_onset_eV": null, "reflectance_percent": {"450 nm": 62, "550 nm": 74, "633 nm": 74, "650 nm": 75}, "permittivity_at_633_nm": {"ε1": -15, "ε2": 13}, "interband_ε2": {"0.5 eV": 119, "0.75 eV": 59, "1 eV": 30, "1.25 eV": 18, "1.5 eV": 15, "2 eV": 12, "3 eV": 8.2, "5 eV": 4.3}, "plasmonic_quality_−ε1/ε2_at_633_nm": 1.1, "colour_CIELAB": {"L*": 89, "a*": -3, "b*": 9, "C*": 9}, "sunlight_absorbed_by_an_opaque_piece_percent": 22, "daylight_through_a_10_nm_film_percent": 32, "width_of_hyperbolic_range_eV": 0.0, "absorption_of_a_small_sphere_in_water_um2_per_um3": {"400 to 700 nm": 21, "700 to 1350 nm": 2.5}, "mean_interband_ε2_from_800_to_2500_nm": 40}, "structure": {"cell": {"a": 3.195, "c": 12.773}, "sites": [["Mg", "2g", 0, 0, 0.1212], ["Mg", "2g", 0, 0, 0.3621], ["Pd", "1c", 0.5, 0.5, 0], ["Pd", "2h", 0.5, 0.5, 0.2443], ["Ga", "1d", 0.5, 0.5, 0.5]], "relaxed_in": "r²SCAN", "starting_structure": "a calculated one from the Alexandria database"}, "ground_state": {"method": "r²SCAN", "program": "dft", "energy_above_hull_meV_per_atom": 44, "magnetic_order": "none"}, "notes_on_the_results": {"notes": ["The free electrons' plasma energy is 6.67 eV (6.9 across c and 6.2 along c). With the transitions between bands, the lowest plasmon lies at 8.45 eV, where the mean ε₁ rises through zero and ε₂, with the free electrons' part, is 1.7.", "The mean ε₂ of the transitions between bands is already over 1 at 0.3 eV, the lowest energy that is looked at, so no onset is given. A clear window, in which it stays under 1 just above the plasmon, is looked for only where the plasmon lies under 5 eV.", "At 633 nm, by axis, ε is −17 + 11i across c and −10 + 16i along c. Depending on the polarisation, it reflects 78% across c and 66% along c, a contrast of 12 points.", "The absorption of a small sphere of it in water has no strong, clear peak between 0.5 and 5 eV, but rises to 125 μm² per μm³ by 5 eV. The sphere's plasmon needs ε₁ near −3.5 and a small ε₂."]}, "run_times": {"this_property": ["r²SCAN single point with independent-particle optics (8 atoms, 484 k-points, 242-point k-mesh for the optics, 111 bands, k·p interpolation between the k-points): 93 s on 4 vCPUs (AMD EPYC)."]}}